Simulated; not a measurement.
{"formula": "RaCaSn", "space_group": "Pnma", "property": "Mössbauer parameters", "of": {"nucleus": "119Sn"}, "method": {"name": "r²SCAN", "program": "dft", "known_error": "In our tests its isomer shifts missed 27 measured ones by 0.12 mm/s on average, and its splittings were typically a quarter off, and too large for tin(II)."}, "notes": ["The parameters are for atoms at rest. Velocities are for the γ ray of 23.87 keV. The splitting has the sign of eQVzz, for the excited level's tabulated quadrupole moment Q of −132 mb (Stone, IAEA, INDC(NDS)-0833, 2021).", "The isomer shift is against CaSnO₃ or SnO₂, from the density at the nucleus by a straight line that is fitted to the measured shifts of 27 sites. How well it ranks similar crystals hasn't been tested.", "Spin–orbit coupling is left out, which can move the gradients at and beside Sn. In our tests it moved some heavy elements' by next to nothing, and Bi's in Bi₂Se₃ by over half.", "The remaining notes are on the crystal's structure and ground state.", "Nearly all the compounds of Ra from which the hull is built are copies of like elements' compounds, so a missing competing phase is likelier than usual."], "structure": {"cell": {"a": 9.12, "b": 5.396, "c": 9.761}, "sites": [["Ra", "4c", 0.0212, 0.25, 0.1795], ["Ca", "4c", 0.1417, 0.25, 0.5718], ["Sn", "4c", 0.2827, 0.25, 0.8917]], "relaxed_in": "r²SCAN", "starting_structure": "a guess, made by putting other elements into another crystal's structure, with its cell estimated from like compounds, by learned potentials and a fit to DFT's volumes"}, "values": {"sites": {"Sn": {"isomer_shift_mm_per_s": 1.82, "quadrupole_splitting_mm_per_s": -0.24, "Vzz_1e21_V_per_m2": 2.77, "asymmetry": 0.39, "Vzz_axis": "towards a neighbouring Ca"}}}, "ground_state": {"method": "r²SCAN", "program": "dft", "energy_above_hull_meV_per_atom": 0, "magnetic_order": "none"}, "notes_on_the_results": {"notes": ["By Löwdin's projections, Sn's valence shell holds 1.38 s and 3.49 p electrons, of which the p orbital along the axis of Vzz holds 1.17 electrons, and the two across it 1.16 each on average. These counts move charge from anions to cations, so they compare only between sites with like neighbours, and to about 0.03 electron. In our tests an imbalance of under 0.2 electron followed the gradient poorly. In a few test crystals an s electron was worth about +3.6 mm/s of shift, and a p electron −0.4.", "The remaining notes are on the crystal's structure and ground state.", "At its size, the gap in r²SCAN is typically 20 to 40% too narrow, by our tests, and can be under half the real one."]}, "run_times": {"this_property": ["r²SCAN single point with electric field gradients (12 atoms, 90 k-points): 26 s on 4 vCPUs (AMD EPYC).", "r²SCAN single point (12 atoms, 90 k-points): 40 s on 4 vCPUs (AMD EPYC).", "Together these used 4.4 vCPU-minutes."]}}